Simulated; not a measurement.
{"formula": "AsTeSe2", "space_group": "P1", "property": "Seebeck coefficient against doping and temperature", "of": {"carriers": "electrons"}, "method": {"name": "Boltzmann equation at a constant relaxation time, on r²SCAN's bands with spin–orbit coupling and without rVV10", "program": "The DFT code and BoltzTraP2 26.3.1", "known_error": "In our tests on 18 doped crystals with gaps under 1 eV in r²SCAN, it missed 76 measured coefficients by 24 μV/K in the median, and nine in ten by under 100. Our checks add no k-points between the lines that a note describes, so a value can occasionally be off by several times what they show, above all where many bands cross near an edge, as in a supercell."}, "notes": ["Each mass is that of one parabolic band with as many electrons and the same conductivity or Seebeck coefficient. Those are of the electrons alone, and count the undoped crystal's own among them.", "The values without an axis are for grains of all orientations side by side. In so low a symmetry the axes are the conductivity's principal ones, which are found anew at each doping and temperature.", "While one sign of carrier conducts, the coefficient depends on how the relaxation time changes with energy, and not on its length. The second set of values has scattering in proportion to the density of states, which in doped crystals missed measurements by more, nearly always falling short, and sometimes had the wrong sign.", "The highest power factor is sought among the dopings of 10¹⁷ to 10²¹ per cm³ that give the coefficient the carriers' own sign, and leave the Fermi level within 0.5 eV of the gap.", "Doping only moves the Fermi level in the static crystal's bands, which is crude at 10²¹ per cm³. Phonon drag and polarons are left out, and whether the crystal can be so doped or so heated isn't calculated.", "The remaining notes are on the crystal's structure and ground state.", "Without spin–orbit coupling, a narrow gap in r²SCAN+rVV10 of a compound of Sb, Te, Hg or Tl can be too wide as well as too narrow."], "caution": "Some of these results are doubtful; see the notes after them.", "structure": {"cell": {"a": 4.731, "b": 6.494, "c": 9.32, "alpha": 83.84, "beta": 103.87, "gamma": 113.53}, "sites": [["As", "1a", 0, 0, 0], ["As", "1a", 0.3457, 0.4919, 0.7896], ["Te", "1a", 0.1882, 0.0903, 0.4046], ["Te", "1a", 0.127, 0.4928, 0.3755], ["Se", "1a", -0.1098, 0.4771, 0.5986], ["Se", "1a", 0.0659, 0.3917, -0.0098], ["Se", "1a", 0.5315, 0.8936, 0.8015], ["Se", "1a", 0.7211, 0.8827, 0.1993]], "relaxed_in": "r²SCAN+rVV10", "starting_structure": "a calculated one from the Alexandria database"}, "values": {"net_doping_per_cm3": [1e+18, 1e+19, 1e+20, 1e+21], "seebeck_coefficient_microvolt_per_K": {"300 K": [-533, -337, -157, -54], "600 K": [-633, -436, -245, -97], "900 K": [-523, -494, -302, -132]}, "seebeck_coefficient_with_scattering_by_density_of_states_microvolt_per_K": {"300 K": [-475, -279, -108, -18], "600 K": [-569, -372, -184, -43], "900 K": [-450, -424, -234, -70]}, "seebeck_coefficient_by_axis_microvolt_per_K": {"best conducting": {"300 K": [-536, -340, -161, -49], "600 K": [-634, -436, -245, -88], "900 K": [-621, -490, -295, -119]}, "second": {"300 K": [-517, -322, -149, -51], "600 K": [-625, -428, -239, -101], "900 K": [-295, -488, -301, -140]}, "third": {"300 K": [-544, -346, -150, -91], "600 K": [-644, -446, -258, -147], "900 K": [-388, -529, -344, -185]}}, "conductivity_over_relaxation_time_1e18_per_ohm_m_s": {"300 K": [0.032, 0.32, 3.1, 26], "600 K": [0.029, 0.29, 2.8, 25], "900 K": [0.035, 0.27, 2.6, 23]}, "conductivity_over_relaxation_time_by_axis_1e18_per_ohm_m_s": {"best conducting": {"300 K": [0.068, 0.68, 6.7, 57], "600 K": [0.063, 0.63, 6.2, 53], "900 K": [0.071, 0.57, 5.6, 48]}, "second": {"300 K": [0.019, 0.19, 1.7, 13], "600 K": [0.016, 0.16, 1.5, 13], "900 K": [0.023, 0.14, 1.4, 12]}, "third": {"300 K": [0.0089, 0.09, 0.86, 7.3], "600 K": [0.0084, 0.084, 0.81, 8.4], "900 K": [0.013, 0.087, 0.85, 9.2]}}, "undoped_seebeck_coefficient_microvolt_per_K": {"600 K": -140, "900 K": -136}, "undoped_seebeck_coefficient_with_scattering_by_density_of_states_microvolt_per_K": {"600 K": -73, "900 K": -81}, "undoped_seebeck_coefficient_by_axis_microvolt_per_K": {"best conducting": {"600 K": -625, "900 K": -452}, "second": {"600 K": 382, "900 K": 225}, "third": {"600 K": 295, "900 K": 144}}, "undoped_conductivity_over_relaxation_time_1e18_per_ohm_m_s": {"600 K": 0.00054, "900 K": 0.022}, "undoped_conductivity_over_relaxation_time_by_axis_1e18_per_ohm_m_s": {"best conducting": {"600 K": 0.00081, "900 K": 0.034}, "second": {"600 K": 0.00055, "900 K": 0.021}, "third": {"600 K": 0.00025, "900 K": 0.011}}, "undoped_carriers_of_each_sign_per_cm3": {"600 K": 1e+16, "900 K": 4.8e+17}, "fermi_level_above_the_conduction_band_bottom_eV": {"300 K": [-0.09, -0.03, 0.05, 0.23], "600 K": [-0.25, -0.13, 0.0, 0.21], "900 K": [-0.41, -0.25, -0.06, 0.18]}, "conductivity_mass_in_electron_masses": {"300 K": [0.87, 0.88, 0.91, 1.1], "600 K": [0.97, 0.97, 0.99, 1.1], "900 K": [1.1, 1.1, 1.1, 1.2]}, "seebeck_mass_in_electron_masses": {"300 K": [1.4, 1.4, 1.4, 1.8], "600 K": [1.5, 1.5, 1.5, 1.7], "900 K": [1.6, 1.6, 1.6, 1.7]}, "highest_power_factor_over_relaxation_time_1e10_W_per_m_K2_s": {"300 K": 7.8, "600 K": 24, "900 K": 40}, "doping_at_that_power_factor_per_cm3": {"300 K": 1e+20, "600 K": 7e+20, "900 K": 8e+20}, "seebeck_coefficient_at_that_power_factor_microvolt_per_K": {"300 K": -132, "600 K": -112, "900 K": -144}, "gap_of_these_bands_eV": 0.96}, "ground_state": {"method": "r²SCAN+rVV10", "program": "dft", "energy_above_hull_meV_per_atom": 67, "magnetic_order": "none"}, "notes_on_the_results": {"notes": ["The undoped crystal's own electrons and holes change the coefficient by 10 μV/K or more up to 10¹⁸ per cm³ at 900 K, and the second set's often at heavier doping and lower temperature too. Those values hang on the gap, and on giving electrons and holes the same relaxation time. r²SCAN usually makes a gap too narrow. HSE06 gives these bands a gap of 1.35 eV.", "The bands have a gap of 0.96 eV, against a gap of 0.99 eV without spin–orbit coupling.", "Within 0.3 eV of their bottom, the conduction bands have minima at the zone-boundary point k = (0, 0.5, 0) (one valley), at a point near k = (−0.36, 0.52, 0.56) (2 valleys, in one spin–orbit branch, 0.15 eV higher), at a point near k = (0.04, −0.48, 0.38) (2 valleys, in one spin–orbit branch, 0.21 eV higher) and at a point near k = (0.04, −0.48, 0.38) (2 valleys, in one spin–orbit branch, 0.23 eV higher). Here k is in the reciprocal axes of the conventional cell. Valleys with a barrier of under 15 meV between them count as one. Where the coupling parts the spins, a valley that is named for a point may lie beside it. Where two bands cross, the interpolation can make the crossing look like a valley.", "The sums count the calculated bands' states within 1.2 eV of the band edges, with BoltzTraP2's limit on the Fermi function's argument (fd._FD_XMAX) set to 60. For the second set, our script finds the mean squared velocity at each energy in bins of 0.005 meV, on up to eight randomly shifted k-meshes.", "BoltzTraP2 interpolated the bands from 1,468 k-points that symmetry leaves distinct, and misses further points near the edges by about 1 meV. The crystal's lattice planes lie up to 9.0 Å apart, so each k-point near a band edge was put on a line of 12 across the zone, at right angles to those planes. As a check, the sums were repeated with lines of half as many, and with a Fourier series that is smoother from one line to the next, each time with other random shifts. That changes the given tables of Seebeck coefficients and conductivities by 3% or less, with a coefficient's size taken as at least 86 μV/K and at most 500.", "The undoped values hang on the gap, and the coefficient above all on the assumption that electrons and holes have the same relaxation time. At 600 K they hold only for a perfect crystal, since a real one's defects can outnumber so few carriers. At 300 K so few carriers cross the gap that they aren't given.", "The remaining notes are on the crystal's structure and ground state.", "The crystal's relaxation moved far from the starting structure."]}, "run_times": {"this_property": ["r²SCAN single point, 2 runs (8 atoms): 10 s (48 k-points) and 45 s (168 k-points) on 4 vCPUs.", "r²SCAN single point with band energies, 3 runs (8 atoms, 48 k-points): from 17 s (bands at 38 k-points) to 2.0 min (bands at 144 k-points) on 4 vCPUs, summing to 3.1 min.", "r²SCAN+SOC single point with band energies, 4 runs (8 atoms, 48 k-points): from 52 s (bands at 85 k-points) to 86 s (bands at 191 k-points) on 16 vCPUs (AMD EPYC), summing to 4.4 min.", "r²SCAN+SOC single point with band energies, 4 runs (8 atoms, 48 k-points, bands at 233 k-points): 2.6 to 4.0 min each on 16 vCPUs (Intel Xeon), summing to 12 min.", "BoltzTraP2, band interpolation and Boltzmann transport, 3 runs (8 atoms, 18 bands): from 42 s (1,030 irreducible k-points) to 48 s (1,468 irreducible k-points) on 4 vCPUs (AMD EPYC), summing to 2.3 min.", "BoltzTraP2, band interpolation and search for valleys (8 atoms, 18 bands, 542 irreducible k-points): 6 s on 4 vCPUs (Intel Xeon).", "Together these used 4.9 vCPU-hours."]}}